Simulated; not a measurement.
{"formula": "Lu2MgSe4", "space_group": "Fd-3m", "property": "electronic permittivity and Born charges", "method": {"name": "HSE06 perturbation theory, with the ions held, on the structure from r²SCAN+rVV10", "program": "dft", "known_error": "In our tests of HSE06 on 19 crystals without moments, the electronic permittivity was typically 2% from the measured one, and at worst 35% too low."}, "notes": ["The indices and the reflectance, at normal incidence, hold well below the gap and above the vibrations, and the polarisability is by Clausius and Mossotti's relation.", "Tensors have x along a and y in the plane of a and b, and a Born tensor is that of the atom at its site's listed position, with a row for each direction of the field.", "The structure's stability wasn't tested in HSE06.", "The remaining notes are on the crystal's structure and ground state.", "The gap in r²SCAN+rVV10 is typically 20 to 30% too narrow, by our tests."], "caution": "Some of these results are doubtful; see the notes after them.", "structure": {"origin_choice": 2, "cell": {"a": 11.406}, "sites": [["Lu", "16c", 0, 0, 0], ["Mg", "8b", 0.375, 0.375, 0.375], ["Se", "32e", 0.2447, 0.2447, 0.2447]], "relaxed_in": "r²SCAN+rVV10", "starting_structure": "a calculated one from the Materials Project"}, "values": {"electronic_permittivity": 5.51, "refractive_index": 2.35, "principal_refractive_indices": [2.348, 2.348, 2.348], "birefringence": 0.0, "reflectance_below_the_gap": 0.162, "electronic_polarisability_Å3_per_formula_unit": 26.6, "electronic_permittivity_tensor": [[5.51, 0, 0], [0, 5.51, 0], [0, 0, 5.51]], "born_charges_e": [{"site": "Lu", "mean": 3.42, "tensor": [[3.42, 0.61, 0.61], [0.61, 3.42, 0.61], [0.61, 0.61, 3.42]]}, {"site": "Mg", "mean": 2.42}, {"site": "Se", "mean": -2.32, "tensor": [[-2.32, -0.1, -0.1], [-0.1, -2.32, -0.1], [-0.1, -0.1, -2.32]]}]}, "ground_state": {"method": "r²SCAN+rVV10", "program": "dft", "energy_above_hull_meV_per_atom": 0, "magnetic_order": "none"}, "notes_on_the_results": {"notes": ["Those differ slightly, which adds to the error of any difference between the runs, and can by itself fail a check.", "The field's first k-mesh was too coarse, so HSE06's response is from a finer one.", "The remaining notes are on the crystal's structure and ground state.", "Learned potentials relaxed some other structures of this formula and put them higher, and DFT didn't calculate them, so one may still be lower."]}, "run_times": {"this_property": ["HSE06 single point (14 atoms, 16 k-points): 13 s on 16 vCPUs (AMD EPYC).", "HSE06 DFPT permittivity and Born charges with their ground state (14 atoms, 16 k-points, 16-point k-mesh for the field's response in a reduced basis, 2×2×2 k-mesh for the exact exchange in that response): 13 min on 32 vCPUs (AMD EPYC).", "HSE06 DFPT permittivity and Born charges with their ground state (14 atoms, 4×4×4 k-mesh, further k-points of its own for the field's response): 98 s on 32 vCPUs (AMD EPYC).", "Together these used 7.6 vCPU-hours."]}}